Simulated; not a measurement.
{"formula": "KLiPbCl4", "space_group": "P2_1/m", "property": "spin–orbit splittings at the band edges", "method": {"name": "r²SCAN with spin–orbit coupling", "program": "dft", "known_error": "In our tests on 11 semiconductors with no atom heavier than tellurium, r²SCAN's split-off energies were typically 5% under the measured ones (in Carrier and Wei, arXiv:cond-mat/0403409), while its gaps are usually too narrow, and its spin splittings have had only one test against measurement (Sakano et al., arXiv:1205.3005)."}, "notes": ["The bands, and so the gap, were made self-consistent with spin–orbit coupling, with no atom moved.", "The crystal has an inversion, which with time reversal keeps every level twofold, so no band's spins are split.", "Coordinates of k are in the reciprocal axes of the conventional cell.", "The remaining notes are on the crystal's structure and ground state.", "Without spin–orbit coupling, the gap in r²SCAN+rVV10 of a halide of Tl or Pb is typically about 10% too narrow.", "With spin–orbit coupling a gap in r²SCAN+rVV10 is usually too narrow, so it needn't be nearer the real one than the gap without."], "values": {"r²SCAN_gap_without_the_coupling_eV": 4.32, "r²SCAN_gap_with_the_coupling_eV": 3.73, "valence_top_at": "near k = (0, 0.33, 0.5)", "conduction_bottom_at": "near k = (0.5, 0.33, 0)", "valence_spin_splitting_meV": 0, "valence_spin_splitting_coefficient_α_eV_Å": 0, "conduction_spin_splitting_meV": 0, "conduction_spin_splitting_coefficient_α_eV_Å": 0}, "structure": {"cell": {"a": 6.677, "b": 6.757, "c": 8.473, "beta": 108.54}, "sites": [["K", "2e", 0.2399, 0.25, 0.435], ["Li", "2e", 0.7253, 0.25, 0.807], ["Pb", "2e", 0.272, 0.25, 0.9415], ["Cl", "2e", 0.93, 0.25, 0.6377], ["Cl", "2e", 0.9281, 0.25, 0.0822], ["Cl", "4f", 0.5139, 0.4957, 0.2368]], "relaxed_in": "r²SCAN+rVV10", "starting_structure": "a calculated one from the Alexandria database"}, "ground_state": {"method": "r²SCAN+rVV10", "program": "dft", "energy_above_hull_meV_per_atom": 44, "magnetic_order": "none"}, "notes_on_the_results": {"notes": ["Without the coupling, neither edge is a threefold level that lies clear of the other bands, so no split-off energy is given."]}, "run_times": {"this_property": ["r²SCAN single point (14 atoms, 24 k-points): 11 s on 4 vCPUs (Intel Xeon).", "r²SCAN single point (14 atoms, 120 k-points): 11 s on 16 vCPUs (Intel Xeon).", "r²SCAN single point with band energies, 2 runs (14 atoms, 24 k-points): 9 s (bands at 48 k-points) and 23 s (bands at 86 k-points) on 16 vCPUs (Intel Xeon).", "r²SCAN single point with band energies (14 atoms, 24 k-points, bands at 17 k-points): 18 s on 4 vCPUs (Intel Xeon).", "r²SCAN+SOC single point with band energies (14 atoms, 24 k-points, with a search for the band edges over many further k-points): 17 s on 16 vCPUs (Intel Xeon).", "Together these used 18 vCPU-minutes."]}}